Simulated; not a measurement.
{"material": "amorphous SiO₂/largely crystalline HfO₂ with an oxide layer of 50% Dy and 50% Gd", "family": "dipole layers between amorphous silica and largely crystalline hafnia", "design": {"dopant": "Dy", "codopant": "Gd", "share": 50}, "added_cations_1e14_per_cm2": {"Dy": 3.63, "Gd": 3.63}, "method": "Learned potentials made this structure. NEP89 quenched the two films, and PET-MAD relaxed them, and then, with every mass set to 25 u, melted the middle of the stack at 5000 K, held it at 3200 K for 4.5 ps, cooled it to 1400 K in 9 ps and then to 100 K, and relaxed it. r²SCAN in VASP at 420 eV (PAW, Γ point, dipole correction) then relaxed it for up to 12 steps, towards 0.12 eV/Å. Atoms tagged 0 stayed where the potentials put them, and those tagged 2 moved as one body. A threshold shift is the vacuum step of a blank, which is the same stack with a layer of HfO₂, less this stack's. The learned potential is poor for open 4f shells, so it melted Y in place of Dy, and only the DFT relaxation tells the two apart. There Dy is trivalent, with its 4f electrons held in the core, so their levels are left out of the gap. The learned potential is poor for open 4f shells, so it melted Y in place of Gd, and only the DFT relaxation tells the two apart. There Gd is trivalent, with its 4f electrons held in the core, so their levels are left out of the gap. Our DFT code has no PAW file of Eu, Gd or Yb with 4f in the core, so VASP calculated these cells. The undoped ones are our DFT code's.", "check_against_measurements": "This method missed its check: for six elements, differences between mean shifts were 0.32 V off, where 0.25 was allowed and predicting no change gives 0.44. That supports a large change's direction, and not its size. The other quantities are unchecked. Measured with Dy alone, in other stacks: about −0.25 V from a 1 nm cap, of which an unknown share reached the interface (Van Elshocht et al., Journal of Vacuum Science and Technology B 27, 209, 2009). Measured with Gd alone, in other stacks: about −0.35 V from a cap of unknown dose, though +0.11 V without the gate's silicon overlayer (Caraveo-Frescas et al., Applied Physics Letters, 2012).", "limits": "There is no silicon channel, gate metal or fixed charge, and the layer was put at the interface by hand. The potentials have no explicit long-range electrostatics. PET-MAD's energies favour large dipoles more than r²SCAN's do, so it probably exaggerates differences between layers. The slab's free faces can set its gap. The melt's height is fixed by an assumed volume for each oxide, which the added thickness mostly repeats.", "note": "This is one small glass. Its step scatters from glass to glass by 0.6 to 1.2 V, depending on the layer, so only the mean of many is a prediction. A state's shares are of its weight inside VASP's PAW spheres, and another division would give other shares.", "caution": "Some of these results are doubtful; see the notes after them.", "zero_of_the_shifts": "The blank only adds HfO₂ to HfO₂, which should shift nothing, yet its vacuum step lies 0.26 ± 0.05 V from that of the stack with no layer, for an unknown cause. So the zero of these shifts is unsure by about that much, and those from the blank were mostly more negative than the measured ones.", "threshold_shift_of_all_cells_V": {"mean": -0.397, "standard_error": 0.07, "cells": 128, "mean_from_the_stack_with_no_layer": -0.133}, "r2SCAN": {"vacuum_step_hafnia_less_silica_eV": -1.293, "slab_gap_eV": 4.155, "highest_filled_state_shares": {"Si": 0.0, "O": 0.86, "Hf": 0.07, "Dy": 0.01, "Gd": 0.05}, "lowest_empty_state_shares": {"Si": 0.0, "O": 0.14, "Hf": 0.86, "Dy": 0.0, "Gd": 0.0}, "threshold_shift_V": -0.323, "largest_force_left_eV_per_angstrom": 0.501, "dopants": {"Dy": {"effective_coordination_number": 4.8, "oxygen_bond_angstrom": 2.218, "share_of_its_oxygens_on_Si": 0.18, "share_of_its_oxygens_on_Hf": 0.76}, "Gd": {"effective_coordination_number": 5.71, "oxygen_bond_angstrom": 2.292, "share_of_its_oxygens_on_Si": 0.35, "share_of_its_oxygens_on_Hf": 0.53}}, "Si_O_Si_bridges": 43, "oxygens_on_one_Si": 9, "O_O_bonds": 0}, "structure_from_the_learned_potentials": {"cell_angstrom": [10.5, 10.5, 29.0], "elements": "Si O Si O O O O O O Si O O O O Si Si O Si O Si O O O O Si O Si Si O O Si O O Si Si Si O O O Si O Si O O O Si Si Si Si O O O O O O O O O O O Si Si O O Si O O Si O O O O Hf O O O O O O O O O O O Hf Hf Hf O Hf O O O O O Hf Hf O O Hf O Hf O O O Hf O O O O Hf Hf O O Hf O O O O Hf Hf O O Hf Hf O O Hf O O Hf O O O Hf Hf O O O Hf O Hf O Hf O Dy O Gd O Dy O Dy Gd O O Dy Gd O O O O O O Gd O", "tags": "11101010110010101110000110000110000010011010110111100110111000100001110011112122211211121222111221212222121122212221211121121112211112211221222211111111111111111111", "positions_angstrom": [[6.417, 9.729, 10.856], [10.466, 0.92, 10.29], [2.434, 8.809, 11.611], [9.895, 1.526, 6.109], [6.055, 3.021, 12.462], [2.95, 8.216, 5.387], [3.647, 8.737, 12.645], [3.954, 6.67, 8.812], [0.196, 1.768, 12.817], [0.04, 0.443, 11.868], [7.539, 0.433, 5.341], [5.524, 9.154, 5.312], [1.584, 7.398, 11.658], [8.316, 4.594, 7.753], [7.932, 9.868, 13.448], [4.426, 3.384, 8.635], [2.941, 4.274, 12.05], [7.265, 4.217, 8.965], [1.988, 2.526, 10.268], [0.412, 2.685, 6.652], [1.203, 8.597, 7.298], [1.874, 0.763, 8.277], [1.94, 2.366, 6.236], [7.642, 5.272, 10.119], [8.585, 5.201, 11.464], [10.326, 4.081, 6.087], [7.068, 9.426, 5.782], [8.041, 10.284, 8.382], [0.317, 2.795, 8.281], [5.474, 8.695, 10.028], [3.09, 2.85, 11.395], [9.375, 7.399, 7.333], [2.1, 6.208, 6.882], [9.219, 7.242, 5.715], [4.06, 9.236, 6.042], [2.875, 1.327, 7.087], [1.338, 9.982, 11.97], [3.12, 4.274, 8.307], [8.546, 5.795, 5.39], [9.859, 3.15, 13.098], [6.819, 9.148, 12.361], [1.636, 7.568, 6.109], [7.772, 5.7, 12.731], [5.764, 4.244, 8.282], [7.106, 2.816, 9.866], [6.036, 2.377, 11.006], [8.265, 1.59, 6.218], [4.163, 8.299, 9.111], [0.622, 6.837, 10.479], [4.541, 2.946, 10.263], [7.721, 9.977, 9.915], [0.289, 7.352, 5.182], [3.415, 0.221, 6.043], [9.918, 6.059, 11.157], [2.943, 8.892, 10.024], [9.588, 9.929, 8.046], [9.14, 3.664, 11.729], [5.865, 0.756, 11.072], [9.163, 10.274, 12.437], [7.849, 1.303, 7.796], [10.303, 8.498, 8.096], [2.657, 5.803, 8.356], [1.457, 5.93, 9.427], [7.112, 9.356, 7.414], [8.732, 4.411, 6.209], [4.313, 8.902, 7.593], [8.168, 8.371, 5.181], [0.994, 1.713, 9.305], [3.5, 1.639, 12.311], [0.005, 8.088, 9.636], [4.19, 2.051, 7.732], [7.878, 3.098, 5.716], [6.046, 1.304, 19.505], [0.41, 4.233, 13.685], [0.799, 6.055, 20.092], [2.378, 8.822, 18.036], [0.792, 4.231, 23.818], [4.598, 2.686, 19.027], [4.294, 4.232, 23.818], [0.793, 9.48, 23.819], [9.545, 1.822, 21.809], [4.259, 0.452, 20.173], [6.173, 5.46, 18.297], [7.793, 9.479, 23.818], [8.048, 7.936, 16.375], [0.838, 4.632, 18.435], [6.116, 7.008, 19.628], [4.295, 9.48, 23.818], [2.545, 7.42, 19.593], [6.044, 9.797, 21.999], [6.042, 1.824, 21.809], [9.545, 9.797, 21.998], [6.188, 0.571, 17.686], [0.636, 8.593, 19.789], [9.313, 1.714, 19.685], [2.543, 8.33, 23.389], [4.29, 7.04, 23.756], [2.367, 6.165, 17.983], [9.544, 3.08, 23.391], [2.318, 3.698, 19.346], [4.294, 5.665, 22.288], [7.796, 4.23, 23.819], [7.796, 7.038, 23.759], [4.295, 1.79, 23.765], [9.598, 7.288, 19.466], [2.543, 4.549, 22.0], [7.684, 7.908, 18.596], [10.068, 8.354, 17.452], [9.545, 4.544, 21.996], [6.044, 3.08, 23.392], [9.545, 8.329, 23.39], [7.802, 0.427, 20.219], [0.794, 7.038, 23.763], [4.295, 0.418, 22.293], [2.538, 7.076, 21.805], [4.216, 5.902, 20.128], [0.795, 1.789, 23.764], [9.557, 0.797, 17.93], [8.019, 4.508, 18.547], [1.622, 7.994, 16.247], [2.546, 1.827, 21.81], [9.858, 3.596, 19.334], [2.127, 1.409, 15.95], [2.544, 3.082, 23.393], [2.214, 1.089, 17.917], [1.059, 6.358, 15.321], [2.786, 1.814, 19.703], [6.045, 4.547, 22.0], [6.045, 7.073, 21.807], [0.626, 10.046, 18.233], [7.957, 5.924, 20.192], [5.968, 2.886, 15.375], [7.448, 2.791, 19.367], [7.795, 0.415, 22.291], [0.793, 5.667, 22.289], [8.762, 3.074, 14.322], [0.778, 0.834, 20.054], [7.794, 1.788, 23.761], [0.795, 0.417, 22.292], [9.629, 5.819, 17.996], [7.796, 5.664, 22.289], [9.547, 7.072, 21.807], [6.044, 8.33, 23.389], [2.545, 9.801, 22.001], [4.14, 4.648, 18.339], [0.929, 3.635, 16.722], [9.837, 4.818, 15.559], [2.986, 2.873, 14.893], [2.53, 4.852, 14.058], [7.992, 6.164, 15.629], [4.587, 9.476, 17.209], [6.61, 4.612, 14.166], [3.799, 0.46, 15.659], [8.335, 3.641, 16.844], [4.96, 7.864, 14.121], [7.598, 1.745, 16.061], [4.599, 8.189, 19.104], [3.45, 8.14, 15.646], [7.045, 0.534, 14.168], [8.48, 8.92, 14.648], [1.09, 10.071, 16.059], [6.145, 8.428, 16.063], [4.833, 1.622, 14.009], [4.706, 5.757, 14.219]]}, "structure_after_r2SCAN": {"cell_angstrom": [10.5, 10.5, 29.0], "elements": "Si O Si O O O O O O Si O O O O Si Si O Si O Si O O O O Si O Si Si O O Si O O Si Si Si O O O Si O Si O O O Si Si Si Si O O O O O O O O O O O Si Si O O Si O O Si O O O O Hf O O O O O O O O O O O Hf Hf Hf O Hf O O O O O Hf Hf O O Hf O Hf O O O Hf O O O O Hf Hf O O Hf O O O O Hf Hf O O Hf Hf O O Hf O O Hf O O O Hf Hf O O O Hf O Hf O Hf O Dy O Gd O Dy O Dy Gd O O Dy Gd O O O O O O Gd O", "tags": "11101010110010101110000110000110000010011010110111100110111000100001110011112122211211121222111221212222121122212221211121121112211112211221222211111111111111111111", "positions_angstrom": [[6.38, 9.74, 10.809], [10.564, 0.904, 10.281], [2.452, 8.725, 11.531], [9.895, 1.526, 6.109], [6.06, 3.089, 12.335], [2.95, 8.216, 5.387], [3.736, 8.71, 12.456], [3.954, 6.67, 8.812], [0.506, 1.696, 12.814], [0.144, 0.407, 11.832], [7.539, 0.433, 5.341], [5.524, 9.154, 5.312], [1.618, 7.3, 11.608], [8.316, 4.594, 7.753], [7.928, 10.046, 13.284], [4.426, 3.384, 8.635], [3.065, 4.416, 11.902], [7.264, 4.178, 8.945], [1.982, 2.64, 10.214], [0.412, 2.685, 6.652], [1.203, 8.597, 7.298], [1.874, 0.763, 8.277], [1.94, 2.366, 6.236], [7.609, 5.155, 10.189], [8.704, 4.958, 11.392], [10.326, 4.081, 6.087], [7.068, 9.426, 5.782], [8.041, 10.284, 8.382], [0.317, 2.795, 8.281], [5.457, 8.694, 9.993], [3.085, 2.948, 11.337], [9.375, 7.399, 7.333], [2.1, 6.208, 6.882], [9.219, 7.242, 5.715], [4.06, 9.236, 6.042], [2.875, 1.327, 7.087], [1.335, 9.837, 11.966], [3.12, 4.274, 8.307], [8.546, 5.795, 5.39], [9.993, 3.026, 12.9], [6.839, 9.193, 12.292], [1.636, 7.568, 6.109], [8.141, 5.359, 12.839], [5.764, 4.244, 8.282], [7.096, 2.735, 9.769], [6.034, 2.37, 10.929], [8.265, 1.59, 6.218], [4.153, 8.29, 9.086], [0.615, 6.79, 10.434], [4.537, 2.929, 10.23], [7.697, 10.009, 9.906], [0.289, 7.352, 5.182], [3.415, 0.221, 6.043], [9.915, 5.953, 11.033], [2.893, 8.869, 9.941], [9.588, 9.929, 8.046], [9.236, 3.393, 11.479], [5.792, 0.756, 11.043], [9.168, 10.444, 12.299], [7.849, 1.303, 7.796], [10.303, 8.498, 8.096], [2.657, 5.803, 8.356], [1.435, 5.899, 9.38], [7.112, 9.356, 7.414], [8.732, 4.411, 6.209], [4.313, 8.902, 7.593], [8.168, 8.371, 5.181], [1.028, 1.744, 9.294], [3.377, 1.714, 12.259], [0.007, 8.076, 9.639], [4.19, 2.051, 7.732], [7.878, 3.098, 5.716], [5.719, 1.711, 18.849], [0.391, 4.327, 13.197], [0.461, 6.387, 19.448], [2.108, 9.238, 17.554], [0.47, 4.55, 23.116], [4.27, 3.086, 18.402], [3.972, 4.551, 23.116], [0.471, 9.8, 23.117], [9.223, 2.141, 21.107], [3.916, 0.816, 19.455], [5.837, 5.808, 17.581], [7.471, 9.798, 23.116], [7.786, 8.256, 16.084], [0.481, 5.064, 17.749], [5.766, 7.269, 19.004], [3.973, 9.799, 23.116], [2.24, 7.782, 18.994], [5.722, 10.116, 21.297], [5.72, 2.143, 21.107], [9.223, 10.116, 21.296], [5.868, 0.821, 17.161], [0.374, 8.929, 19.265], [9.022, 2.088, 19.015], [2.221, 8.649, 22.687], [3.968, 7.359, 23.054], [1.969, 6.627, 17.3], [9.222, 3.399, 22.689], [1.968, 4.056, 18.573], [3.972, 5.984, 21.586], [7.474, 4.55, 23.117], [7.474, 7.357, 23.057], [3.973, 2.109, 23.064], [9.317, 7.658, 18.921], [2.221, 4.868, 21.298], [7.367, 8.289, 18.213], [9.719, 8.707, 17.058], [9.222, 4.863, 21.294], [5.722, 3.399, 22.69], [9.222, 8.648, 22.688], [7.494, 0.862, 19.56], [0.472, 7.357, 23.061], [3.973, 0.737, 21.591], [2.216, 7.395, 21.103], [3.887, 6.156, 19.43], [0.472, 2.108, 23.062], [9.27, 1.139, 17.291], [7.7, 4.899, 17.774], [1.463, 8.236, 15.745], [2.224, 2.146, 21.108], [9.496, 3.964, 18.565], [1.852, 1.555, 15.192], [2.222, 3.401, 22.691], [1.816, 1.488, 17.201], [0.794, 6.815, 14.582], [2.45, 2.197, 18.979], [5.723, 4.866, 21.298], [5.723, 7.392, 21.105], [0.346, 10.353, 17.636], [7.592, 6.136, 19.517], [5.782, 2.969, 15.189], [7.193, 3.036, 18.298], [7.473, 0.734, 21.589], [0.471, 5.986, 21.587], [9.012, 2.789, 14.138], [0.462, 1.187, 19.386], [7.472, 2.107, 23.059], [0.473, 0.736, 21.59], [9.242, 6.264, 17.328], [7.474, 5.983, 21.587], [9.225, 7.392, 21.105], [5.722, 8.649, 22.687], [2.223, 10.12, 21.299], [3.802, 4.96, 17.539], [0.61, 4.36, 15.97], [9.544, 5.406, 14.707], [2.878, 3.179, 14.75], [2.352, 5.088, 13.83], [7.439, 6.664, 15.061], [4.282, 9.832, 16.831], [6.35, 4.731, 14.105], [3.452, 0.531, 15.123], [7.953, 4.264, 15.954], [4.972, 7.911, 14.021], [7.66, 1.992, 15.778], [4.258, 8.496, 18.634], [3.322, 8.304, 15.325], [7.019, 0.724, 13.916], [8.505, 9.193, 14.501], [0.808, 10.198, 15.521], [5.942, 8.882, 15.757], [4.876, 1.601, 13.823], [4.466, 5.853, 14.27]]}, "notes_on_the_results": {"known_limit": "Where our DFT code holds a lanthanide's 4f shell in the core, it uses pslibrary's PAW files with an added f projector. That projector was set by agreement with VASP, so a repeat in VASP isn't wholly independent. "}, "run_times": ["melt and quench of 2 cells with the learned potential PET-MAD, 64 runs (164 atoms): 2,118 to 5,476 s each on 4 vCPUs (AMD EPYC, Intel Xeon).", "r²SCAN relaxation in VASP, 128 runs (164 atoms): 1,031 to 5,583 s each on 16 vCPUs (AMD EPYC, Intel Xeon).", "HSE06 single point in VASP, 4 runs (164 atoms): 1,487 to 2,239 s each on 16 vCPUs (AMD EPYC)."]}